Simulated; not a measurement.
{"formula": "MgZn2(AsO4)2", "space_group": "P2_1/c", "property": "point defect", "of": {"defect": "As vacancy"}, "method": {"name": "HSE06 supercell at one k-point, with the atoms held where r²SCAN left them after a search in PBEsol, and corrected for its size", "program": "VASP 6.6.1, with our DFT code for the band gap and the permittivities, and pydefect 0.10.1 for the correction"}, "notes": ["Charges from +3 to −5 were calculated, in a supercell of 78 atoms whose images lie 9.9 Å apart. There, at one mean-value k-point, away from Γ, VASP relaxed 72 defect structures with PBEsol, and then, with r²SCAN, the best at each charge that the defect held. A relaxation stops, often at its first step in the second functional, once it is predicted to gain under 4 meV more in the first or 8 meV in the second, and that gain is counted. One that runs out of steps may have up to 50 meV left. The size correction (after Kumagai and Oba) uses a static permittivity of 6.4 to 8.3 by axis.", "The remaining notes are on the crystal's structure and ground state.", "The gap in r²SCAN is typically 20 to 30% too narrow, by our tests."], "caution": "Some of these results are doubtful; see the notes after them.", "structure": {"cell": {"a": 5.296, "b": 8.401, "c": 8.871, "beta": 119.76}, "sites": [["Mg", "2a", 0, 0, 0], ["Zn", "4e", 0.0175, 0.1388, 0.6127], ["As", "4e", 0.3536, 0.6939, 0.3062], ["O", "4e", 0.1762, 0.6278, 0.7436], ["O", "4e", 0.2132, 0.5668, 0.1357], ["O", "4e", 0.2753, 0.6365, 0.4595], ["O", "4e", 0.2847, 0.1982, 0.1155]], "relaxed_in": "r²SCAN", "starting_structure": "a calculated one from the Materials Project"}, "values": {"host_band_gap_eV": 4.89, "transition_levels": [{"charges": "+2/+1", "above_valence_band_eV": 1.69, "below_conduction_band_eV": 3.2}, {"charges": "+1/0", "above_valence_band_eV": 2.33, "below_conduction_band_eV": 2.56}, {"charges": "0/-1", "above_valence_band_eV": 2.46, "below_conduction_band_eV": 2.43}, {"charges": "-1/-2", "above_valence_band_eV": 2.99, "below_conduction_band_eV": 1.9}, {"charges": "-2/-3", "above_valence_band_eV": 3.92, "below_conduction_band_eV": 0.97}, {"charges": "-3/-5", "above_valence_band_eV": 4.55, "below_conduction_band_eV": 0.34}]}, "ground_state": {"method": "r²SCAN", "program": "our DFT code", "energy_above_hull_meV_per_atom": 0, "magnetic_order": "none"}, "notes_on_the_results": {"notes": ["VASP then ran HSE06 on nine of the defect's structures and on the perfect cell, with the atoms held. Those are the states that were stable in r²SCAN or might become so, and the hybrid hasn't tested any other charge. The valence-band top is the perfect cell's highest level, moved by r²SCAN's step from its k-point to the true top, and the gap of 4.9 eV is HSE06's by our DFT code.", "As the Fermi level rises through the gap, the defect's charge goes from +2 to +1, then 0, then −1, then −2, then −3, then −5. (+2/+1) lies 1.69 eV above the valence-band top and 3.20 eV below the conduction-band bottom. (+1/0) lies 2.33 eV above the valence-band top and 2.56 eV below the conduction-band bottom. (0/−1) lies 2.46 eV above the valence-band top and 2.43 eV below the conduction-band bottom. (−1/−2) lies 2.99 eV above the valence-band top and 1.90 eV below the conduction-band bottom. (−2/−3) lies 3.92 eV above the valence-band top and 0.97 eV below the conduction-band bottom. (−3/−5) lies 4.55 eV above the valence-band top and 0.34 eV below the conduction-band bottom. It takes more than one electron at once (negative U), and there the charge −4 lies 0.32 eV higher.", "Counting from the valence-band top, the study from r²SCAN's energies, in the same gap, has (+3/+2) at 0.05 eV; (+2/+1) at 1.96 eV; (+1/0) at 1.98 eV; (0/−1) at 2.60 eV; (−1/−2) at 2.79 eV; (−2/−3) at 3.88 eV; (−3/−5) at 4.39 eV.", "At a charge of −5, one Zn atom nearby moves 3.3 Å, into the empty site, and then has 4 O at 1.88 to 2.09 Å, while one other Zn atom moves 2.5 Å towards the site. At a charge of −3, one Zn atom nearby moves 2.9 Å, into the empty site, and then has 4 O at 1.85 to 2.17 Å, and two O have formed a bond of 1.47 Å. At a charge of −2, with one unpaired electron and 96% of the atoms' spin on two O, one Zn atom nearby moves 2.9 Å, into the empty site, and then has 4 O at 1.83 to 2.09 Å, and two O have formed a bond of 1.35 Å. At a charge of −1, one Zn atom nearby moves 2.2 Å towards the site, and then has 4 O at 1.86 to 2.15 Å, while one other Zn atom moves 1.4 Å away from the site, and 3 atoms have between them formed 2 O–O bonds of 1.44 to 1.47 Å. At a charge of 0, with one unpaired electron and 78% of the atoms' spin on two O, one Zn atom nearby moves 2.2 Å towards the site, and then has 4 O at 1.86 to 2.12 Å, while one other Zn atom moves 1.4 Å away from the site, and 3 atoms have between them formed 2 O–O bonds of 1.35 to 1.42 Å.", "At a charge of 0, HSE06 leaves a force of 1.8 eV/Å, net of any in the perfect cell, on an atom, so that state might gain up to some tenths of an eV by relaxing.", "At a charge of −3 or above, the vacancy's holes can bond the anions around it in many ways. So further starting structures brought those anions together, or moved one towards the empty site. The most promising new structures, if any, were also relaxed in r²SCAN, and count where it finds them clearly lower. A still lower one isn't ruled out. At a charge of −5 the correction for the cell's size is 5.9 eV. It takes the charge as a point, and hasn't been tested here at so high a charge, so what rests on that state is less sure than usual.", "At a charge of −5, −3 and −2 it has in effect become Zn on As's site beside a vacancy of Zn. No barrier to that change was calculated, so a plain vacancy may persist, with other levels. Only the nearest neighbours are listed, so longer bonds may be left out.", "The charge 0 is stable by only 0.06 eV, which is within this method's error, so it may not be stable at all. HSE06 often makes so wide a gap too narrow, by a few tenths of an eV or, in the widest, by over 2 eV, so levels may lie further from one edge or both than is given, and one just inside the true gap may be missed."], "on_the_method": {"known_error": "This sort of defect wasn't checked systematically, but donors' levels deeper than 0.1 eV were 0.3 eV from measured ones on average, and anion vacancies' 0.5 eV."}}, "run_times": {"this_property": ["Our DFT code, r²SCAN single point (26 atoms, 36 k-points): 28 s on 4 vCPUs (Intel Xeon).", "Our DFT code, HSE06 single point with band energies (26 atoms, 20 k-points, bands at 4 k-points): 2.4 min on 16 vCPUs (Intel Xeon).", "Our DFT code, r²SCAN single point with band energies (26 atoms, 60 k-points, bands at 4 k-points): 6 s on 16 vCPUs (AMD EPYC).", "Our DFT code, r²SCAN DFPT Γ-point phonons, permittivity and Born charges with their ground state (26 atoms, 36 k-points, further k-points of its own for the field's response): 1.9 min on 16 vCPUs (Intel Xeon).", "pydefect, finite-size charge corrections, 91 runs: 2 to 6 s each on 4 vCPUs, summing to 3.9 min.", "Its runs, timed or not, include those on the perfect crystal, and the semilocal search for the defect's structures."]}}